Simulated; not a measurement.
{"formula": "Co2RhAl3", "space_group": "P4/mmm", "property": "optical response and colour of a metal", "method": {"name": "r²SCAN", "program": "dft", "known_error": "In our tests on 21 metals, its reflectance near 633 nm missed the measured one by 4 percentage points in the median, but by 19 to 28 in copper, TiN and AuAl₂, and in an earlier test by 38 in VN."}, "notes": ["The spectrum is that of independent particles, without local fields or spin–orbit coupling. The free electrons' damping isn't calculated, but taken as 0.1 eV. The transitions between bands are smeared by 0.1 eV, and their lifetimes, which would smooth peaks and dips, are left out.", "A reflectance is a flat surface's at normal incidence, and the colour is that of its mirror reflection in daylight. They and ε are means over polarisations. The film is free-standing and has that mean ε, and the sunlight is AM1.5G. The sphere is far smaller than the wavelength, and a value for a range is a mean over photon energy.", "These are the figures of the magnetic order that is given, and can change much with that order. The plasma energy and colour can be far off if the moments are false.", "The lowest plasmon is taken as the first energy at which ε₁ rises through zero with an ε₂ under 2, or under 5 if that zero is sharp. The strongest peak of energy loss can lie far higher. Over 8 eV ε₁ often grazes zero, so the plasmon can be many eV wide, and another zero could have counted. Its energy hasn't been tested against measurement.", "The remaining notes are on the crystal's structure and ground state.", "r²SCAN puts the magnetic metals Cr, Fe and Co too low in energy beside many of their compounds, so one that has been made can seem unstable, most of all where that element is among its competing phases.", "r²SCAN can give a metal moments that are too large, or that the real one lacks, and can choose the wrong order."], "structure": {"cell": {"a": 2.901, "c": 8.567}, "sites": [["Co", "2g", 0, 0, 0.3388], ["Rh", "1a", 0, 0, 0], ["Al", "1d", 0.5, 0.5, 0.5], ["Al", "2h", 0.5, 0.5, 0.1791]], "relaxed_in": "r²SCAN", "starting_structure": "a calculated one from the Alexandria database"}, "values": {"unscreened_plasma_energy_of_free_electrons_eV": 4.13, "least_unscreened_plasma_energy_over_polarisations_eV": 3.21, "polarisation_of_plasmon_and_onset": "across c", "lowest_plasmon_eV": 20.59, "interband_onset_eV": null, "reflectance_percent": {"450 nm": 42, "550 nm": 48, "633 nm": 49, "650 nm": 49}, "permittivity_at_633_nm": {"ε1": 0.71, "ε2": 16}, "interband_ε2": {"0.5 eV": 48, "0.75 eV": 32, "1 eV": 23, "1.25 eV": 21, "1.5 eV": 18, "2 eV": 15, "3 eV": 10, "5 eV": 7.3}, "colour_CIELAB": {"L*": 74, "a*": -1, "b*": 6, "C*": 6}, "sunlight_absorbed_by_an_opaque_piece_percent": 47, "daylight_through_a_10_nm_film_percent": 31, "width_of_hyperbolic_range_eV": 0.0, "absorption_of_a_small_sphere_in_water_um2_per_um3": {"400 to 700 nm": 19, "700 to 1350 nm": 6.9}, "mean_interband_ε2_from_800_to_2500_nm": 27}, "ground_state": {"method": "r²SCAN", "program": "dft", "energy_above_hull_meV_per_atom": 8, "magnetic_order": "antiferromagnetic"}, "notes_on_the_results": {"notes": ["The free electrons' plasma energy is 4.13 eV (4.5 across c and 3.2 along c). The plasmon is given for light polarised across c, where the crystal conducts best. That polarisation's ε₁ first rises through zero at 2.47 eV, but with an ε₂ of 11 that is too damped to count as a plasmon. The lowest zero that is sharp, or has little loss, is the plasmon at 20.59 eV.", "Up to 8 eV, the mean ε₂ of the transitions between bands has a local peak of 9.7 at 6.0 eV. For light polarised across c, the ε₂ of the transitions between bands is already over 1 at 0.3 eV, the lowest energy that is looked at, so no onset is given. A clear window, in which it stays under 1 just above the plasmon, is looked for only where the plasmon lies under 5 eV.", "At 633 nm, by axis, ε is −0.33 + 14i across c and 2.8 + 18i along c.", "The absorption of a small sphere of it in water has no strong, clear peak between 0.5 and 5 eV. The sphere's plasmon needs ε₁ near −3.5 and a small ε₂.", "From 0.83 eV to 2.47 eV, ε₁ is negative for one polarisation and positive for another, and that is the widest of several such stretches. But to count as hyperbolic it has to be larger in size than ε₂ in both, and no such range is 0.05 eV wide. Within that stretch it comes nearest at 1.29 eV, where ε is −7.2 + 20i across c and 6.3 + 23i along c."]}, "run_times": {"this_property": ["r²SCAN single point with independent-particle optics (6 atoms, 1,152 k-points, 70 bands, k·p interpolation between the k-points, spin-polarised): 2.0 min on 4 vCPUs (AMD EPYC)."]}}